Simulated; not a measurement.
{"formula": "La5Sn2Sb", "space_group": "I4/mcm", "property": "Mössbauer parameters", "of": {"nucleus": "121Sb"}, "method": {"name": "r²SCAN", "program": "dft", "known_error": "In our tests its isomer shifts missed 16 measured ones by 0.5 mm/s on average, and its quadrupole couplings missed 83 measured ones of various elements, three of them Sb's, by 10% in the median."}, "notes": ["The parameters are for atoms at rest. Velocities are for the γ ray of 37.13 keV. The coupling is eQVzz, for the ground level's tabulated quadrupole moment Q of −543 mb (Stone, IAEA, INDC(NDS)-0833, 2021).", "The hyperfine field rests on the calculated magnetic order, leaves out its orbital and dipolar parts, and isn't given as a value. At Sb in Pd₂MnSb it was 15% too large (Phys. Rev. C 13, OSTI 7362589).", "The isomer shift is against InSb, from the density at the nucleus by a straight line that is fitted to the measured shifts of 16 sites. In our tests that line put InSb itself at +0.47 mm/s, and not at zero. How well it ranks similar crystals hasn't been tested.", "Spin–orbit coupling is left out, which can move the gradients at and beside Sn and Sb. In our tests it moved some heavy elements' by next to nothing, and Bi's in Bi₂Se₃ by over half.", "The gradients are those of the magnetic state, whose order, uneven filling of the orbitals or slight distortion can give a site a gradient or an asymmetry that the structure's symmetry forbids.", "The remaining notes are on the crystal's structure and ground state.", "r²SCAN can give a metal moments that are too large, or that the real one lacks, and can choose the wrong order."], "structure": {"cell": {"a": 8.581, "c": 14.556}, "sites": [["La", "4c", 0, 0, 0], ["La", "16l", 0.1615, 0.6615, 0.1491], ["Sn", "8h", 0.3628, 0.8628, 0], ["Sb", "4a", 0, 0, 0.25]], "relaxed_in": "r²SCAN", "starting_structure": "a guess, made by putting other elements into a known structure and scaling its cell"}, "values": {"sites": {"Sb": {"isomer_shift_mm_per_s": 1.33, "quadrupole_coupling_mm_per_s": -0.01, "Vzz_1e21_V_per_m2": 0.028, "asymmetry": 0, "Vzz_axis": "along c (towards a neighbouring La)", "contact_hyperfine_field_T": null}}}, "ground_state": {"method": "r²SCAN", "program": "dft", "energy_above_hull_meV_per_atom": 40, "magnetic_order": "ferromagnetic"}, "notes_on_the_results": {"notes": ["At Sb the calculation gives a contact hyperfine field of −2.3 T, counted as positive along the crystal's net spin moment.", "By Löwdin's projections, Sb's valence shell holds 1.56 s and 3.86 p electrons, of which the p orbital along the axis of Vzz holds 1.30 electrons, and the two across it 1.28 each on average. These counts move charge from anions to cations, so they compare only between sites with like neighbours, and to about 0.03 electron. In our tests an imbalance of under 0.2 electron followed the gradient poorly. In a few test crystals an s electron was worth about −19 mm/s of shift, and a p electron +1."]}, "run_times": {"this_property": ["r²SCAN single point with electric field gradients, 2 runs (16 atoms, spin-polarised): 57 s (200 k-points) and 2.2 min (432 k-points) on 16 vCPUs.", "r²SCAN single point (16 atoms, 200 k-points, spin-polarised): 74 s on 16 vCPUs (Intel Xeon).", "Together these used 70 vCPU-minutes."]}}